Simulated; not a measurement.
{"formula": "Ba2PtZn6", "space_group": "P-3m1", "property": "plasma frequency and Fermi velocity", "method": {"name": "r²SCAN", "program": "The DFT code and BoltzTraP2 26.3.1", "known_error": "In our tests on 28 metals, its plasma frequencies missed the measured ones by 13% in the median and were mostly too high, most of all in the magnets Fe and FeSn, at 1.7 and 2.6 times the measured."}, "notes": ["BoltzTraP2 interpolated the bands from 376 irreducible k-points. The sums over the Fermi surface are at 300 K, without spin–orbit coupling. The plasma frequency is Drude's, unscreened. All electrons are taken to have one mean free path λ, which isn't calculated. Correlations that make electrons heavier are left out."], "structure": {"cell": {"a": 6.314, "c": 5.906}, "sites": [["Ba", "2d", "1/3", "2/3", 0.1665], ["Pt", "1a", 0, 0, 0], ["Zn", "6i", 0.1547, 0.8453, 0.6677]], "relaxed_in": "r²SCAN", "starting_structure": "a calculated one from the Alexandria database"}, "values": {"plasma_frequency_eV": 4.16, "rms_fermi_velocity_1e5_m_per_s": 5.22, "resistivity_times_mean_free_path_1e-16_ohm_m2": 16.2, "lowest_plasma_frequency_eV": 4.04, "highest_plasma_frequency_eV": 4.41, "resistivity_times_mean_free_path_along_best_axis_1e-16_ohm_m2": 13.9, "resistivity_times_mean_free_path_along_worst_axis_1e-16_ohm_m2": 17.7}, "ground_state": {"method": "r²SCAN", "program": "dft", "energy_above_hull_meV_per_atom": 134, "magnetic_order": "none"}, "notes_on_the_results": {"notes": ["The plasma frequency is 4.04 eV in the ab plane and 4.41 along c, with a root mean square of 4.16. On their own k-mesh, these sums have 0.55 states per eV and atom at the Fermi level.", "The resistivity times λ is 17.7 × 10⁻¹⁶ Ω m² in the ab plane and 13.9 along c, with a harmonic mean of 16.2."]}, "run_times": {"this_property": ["r²SCAN single point with band energies (9 atoms, 336 k-points, bands at 62 k-points): 22 s on 4 vCPUs (Intel Xeon).", "r²SCAN single point with band energies, 4 runs (9 atoms, 336 k-points): from 9 s (bands at 376 k-points) to 47 s (bands at 320 k-points) on 16 vCPUs, summing to 81 s.", "BoltzTraP2, band interpolation and Boltzmann transport, 3 runs (9 atoms, 5 bands): from 5 s (62 irreducible k-points) to 7 s (376 irreducible k-points) on 4 vCPUs (AMD EPYC), summing to 18 s.", "Together these used 24 vCPU-minutes."]}}